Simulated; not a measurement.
{"formula": "NbV4Ir5", "space_group": "P4/mmm", "property": "orbital make-up of the electronic states", "method": {"name": "r²SCAN, with Löwdin's projections of the states", "program": "our DFT code", "known_error": "In our tests on 61 crystals, our DFT code and VASP agreed within 0.05 eV on a centre and 1 point on a share nine times in ten, but another choice of orbitals often changes a share by 10 to 60% of itself, and typically moves a centre by 0.1 eV, or by 0.3 for an early metal's d and 0.7 for a metal's p."}, "notes": ["Our DFT code projects the states on free atoms' orbitals, made orthogonal by Löwdin's method, and our own script averages over energy, so counts and shares are approximate.", "A shell's centre is the mean energy of the middle 80% of its filled states, over all its element's atoms, and its marks are the means around their 10% and 90% points. Its count includes its share of the bonds, so a formally empty shell has one too.", "Energies are from the Fermi level, and states are counted down to −12 eV, or −17 for Nb 4d and V 3d. A shell may have gaps between its marks, so its centre is a mean and needn't be a level. Weight in a distant band can pull a mark far out, and the centre too.", "Densities of states are of both spins, and are converged to about 5%, except beside narrow peaks and in dips. Those at the Fermi level are averaged over about 0.1 eV, so beside a steep edge they take in its tail.", "The rest of the states lies in shells that aren't named, such as most elements' outer s, or in no orbital, as between the atoms. Most metals' empty p shells aren't projected on, so their neighbours' counts and shares take in part of that weight.", "These states are calculated without spin–orbit coupling, which would split Ir 5d.", "The remaining notes are on the crystal's structure and ground state.", "r²SCAN can give a metal moments that are too large, or that the real one lacks, and can choose the wrong order."], "caution": "The crystal's structure or ground state is in some doubt; see the notes after the results.", "structure": {"cell": {"a": 2.782, "c": 18.286}, "sites": [["Nb", "1a", 0, 0, 0], ["V", "2g", 0, 0, 0.2053], ["V", "2g", 0, 0, 0.4018], ["Ir", "1d", 0.5, 0.5, 0.5], ["Ir", "2h", 0.5, 0.5, 0.112], ["Ir", "2h", 0.5, 0.5, 0.3038]], "relaxed_in": "r²SCAN", "starting_structure": "a calculated one from the Alexandria database"}, "values": {"filled_shells": {"Nb 4d": {"electrons_per_atom": 4.2, "centre_eV": -2.69, "lower_mark_eV": -5.6, "upper_mark_eV": -0.5}, "V 3d": {"electrons_per_atom": 3.8, "centre_eV": -2.36, "lower_mark_eV": -5.3, "upper_mark_eV": -0.4}, "Ir 5d": {"electrons_per_atom": 7.9, "centre_eV": -3.57, "lower_mark_eV": -5.6, "upper_mark_eV": -1.3}}, "states_at_the_fermi_level_per_eV_per_atom": 0.76, "mean_states_per_eV_per_atom_in_ranges_from_the_fermi_level": {"−1.5 to 0 eV": 0.93, "−0.3 to 0 eV": 0.75, "0 to 0.3 eV": 0.8, "0 to 1.5 eV": 1.03}, "shares_at_the_fermi_level_percent": {"V 3d": 57, "Ir 5d": 23, "Nb 4d": 10, "the rest": 9}, "states_at_the_fermi_level_per_eV_per_atom_of_its_element": {"Nb 4d": 0.78, "V 3d": 1.09, "Ir 5d": 0.36}}, "ground_state": {"method": "r²SCAN", "program": "our DFT code", "energy_above_hull_meV_per_atom": 50, "magnetic_order": "antiferromagnetic"}, "notes_on_the_results": {"notes": ["Within 1.5 eV of the Fermi level the density of states, per eV and atom and averaged over about 0.1 eV, is highest (1.52) at the upper end of that range. Within 1.5 eV of the Fermi level it is lowest (0.74) at −0.10 eV.", "The remaining notes are on the crystal's structure and ground state.", "In its magnetic order, a distortion shifts atoms by up to 0.03 Å, which is averaged out in the structure that is given."]}, "run_times": {"this_property": ["Our DFT code, r²SCAN single point with density of states (40 atoms, 156 k-points, 552-point k-mesh for the density of states, spin-polarised): 8.3 min on 16 vCPUs (AMD EPYC)."]}}